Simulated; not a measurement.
{"formula": "K2CdSn", "space_group": "Cmcm", "property": "orbital make-up of the electronic states", "method": {"name": "r²SCAN, with Löwdin's projections of the states", "program": "our DFT code", "known_error": "In our tests on 61 crystals, our DFT code and VASP agreed within 0.05 eV on a centre and 1 point on a share nine times in ten, but another choice of orbitals often changes a share by 10 to 60% of itself, and typically moves a centre by 0.1 eV, or by 0.3 for an early metal's d and 0.7 for a metal's p."}, "notes": ["Our DFT code projects the states on free atoms' orbitals, made orthogonal by Löwdin's method, and our own script averages over energy, so counts and shares are approximate.", "A shell's centre is the mean energy of the middle 80% of its filled states, over all its element's atoms, and its marks are the means around their 10% and 90% points. Its count includes its share of the bonds, so a formally empty shell has one too.", "In our tests against measurement (in arXiv:1505.05245 and arXiv:2007.11150), r²SCAN put the d states of Zn and Cd 1.6 to 3.2 eV too high.", "Energies are from the valence-band top, and states are counted down to −17 eV. A shell may have gaps between its marks, so its centre is a mean and needn't be a level. Weight in a distant band can pull a mark far out, and the centre too.", "The shares of the highest filled and the lowest empty state are means over any states that are degenerate with them. Those within 0.3 eV can differ, since a flatter band nearby can outweigh that state.", "These states are calculated without spin–orbit coupling, which would split Sn 5p.", "The remaining notes are on the crystal's structure and ground state.", "The crystal's relaxation began in space group Ama2 with 8 atoms in the primitive cell, and ended within 0.03 Å of the higher symmetry of space group Cmcm."], "caution": "Some of these results are doubtful; see the notes after them.", "structure": {"cell": {"a": 10.928, "b": 8.58, "c": 6.457}, "sites": [["K", "8g", 0.172, 0.3567, 0.25], ["Cd", "4a", 0, 0, 0], ["Sn", "4c", 0, 0.7364, 0.25]], "relaxed_in": "r²SCAN", "starting_structure": "a calculated one from the Materials Project"}, "values": {"filled_shells": {"K 3p": {"electrons_per_atom": 6.0, "centre_eV": -15.34, "lower_mark_eV": -15.4, "upper_mark_eV": -15.2}, "Cd 4d": {"electrons_per_atom": 10.0, "centre_eV": -9.03, "lower_mark_eV": -9.4, "upper_mark_eV": -8.8}, "Sn 5s": {"electrons_per_atom": 1.7, "centre_eV": -6.46, "lower_mark_eV": -8.0, "upper_mark_eV": -3.2}, "Sn 5p": {"electrons_per_atom": 3.9, "centre_eV": -1.15, "lower_mark_eV": -3.2, "upper_mark_eV": -0.4}}, "shares_within_0.3_eV_of_the_valence_band_top_percent": {"Sn 5p": 83, "Cd 4d": 1, "the rest": 16}, "shares_within_0.3_eV_of_the_conduction_band_bottom_percent": {"Sn 5p": 17, "Sn 5s": 1, "the rest": 82}, "shares_of_the_highest_filled_state_percent": {"Sn 5p": 90, "Cd 4d": 1, "the rest": 9}, "shares_of_the_lowest_empty_state_percent": {"Sn 5p": 22, "the rest": 78}}, "ground_state": {"method": "r²SCAN", "program": "our DFT code", "energy_above_hull_meV_per_atom": 0, "magnetic_order": "none"}, "notes_on_the_results": {"notes": ["The highest energy at which K 3p holds most of the states is −15.20 eV, and the next band begins 5.50 eV above that.", "The rest of the states lies in shells that aren't named, such as most elements' outer s, or in no orbital, as between the atoms. At the conduction-band bottom it is so large that the named shells are a poor description. Most metals' empty p shells aren't projected on, so their neighbours' counts and shares take in part of that weight.", "The remaining notes are on the crystal's structure and ground state.", "Learned potentials relaxed some other structures of this formula and put them higher, and DFT didn't calculate them, so one may still be lower.", "In r²SCAN, a gap as narrow as this crystal's is often half the real one, or less."]}, "run_times": {"this_property": ["Our DFT code, r²SCAN single point with density of states (8 atoms, 5×5×5 k-mesh, 9×9×9 k-mesh for the density of states): 18 s on 16 vCPUs (AMD EPYC)."]}}